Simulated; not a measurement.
{"formula": "Nb4FeNi", "space_group": "P4/mcc", "property": "electric field gradients and quadrupole couplings", "method": {"name": "r²SCAN", "program": "our DFT code", "known_error": "In our tests on 74 crystals, none a known magnet or with a U, 83 quadrupole couplings lay typically 10% from the measured ones, but small ones can be far off, and in four salts with nearly degenerate d orbitals Fe's Mössbauer splittings were mostly 1.6 to 3 times too large."}, "notes": ["The gradients are for atoms at rest. Vzz is the tensor's principal value of largest size. A coupling is the size of eQVzz/h, for the isotope's tabulated quadrupole moment Q (Stone, IAEA, INDC(NDS)-0833, 2021).", "The gradient at Ni is less sure than the known error says. In our repeats of gradients over 0.3 × 10²¹ V/m² that passed our other checks, our DFT code's and VASP's sizes differed by over a quarter at 17 of 48 sites of Ni and 12 of 44 of Ir, against 4% of all others.", "The gradients are those of the magnetic state, whose order, uneven filling of the orbitals or slight distortion can give a site a gradient or an asymmetry that the structure's symmetry forbids. Where it makes a site's atoms differ, the largest is given. An NQR line leaves out the hyperfine field of that order, which would split it.", "The remaining notes are on the crystal's structure and ground state.", "r²SCAN puts the magnetic metals Cr, Fe and Co too low in energy beside many of their compounds, so one that has been made can seem unstable, most of all where that element is among its competing phases.", "r²SCAN can give a metal moments that are too large, or that the real one lacks, and can choose the wrong order."], "caution": "Some of these results are doubtful; see the notes after them.", "values": {"sites": {"Nb": {"Vzz_1e21_V_per_m2": -4.38, "asymmetry": 0.74, "Vzz_axis": "at right angles to c", "isotope": "93Nb", "quadrupole_coupling_size_MHz": 33.9, "highest_NQR_line_MHz": 5.39}, "Fe": {"Vzz_1e21_V_per_m2": -0.32, "asymmetry": 0.0}, "Ni": {"Vzz_1e21_V_per_m2": 2.1, "asymmetry": 0.0, "isotope": "61Ni", "quadrupole_coupling_size_MHz": 8.23, "highest_NQR_line_MHz": 4.12}}}, "structure": {"cell": {"a": 6.198, "c": 4.914}, "sites": [["Nb", "8m", 0.1591, 0.3409, 0], ["Fe", "2a", 0, 0, 0.25], ["Ni", "2c", 0.5, 0.5, 0.25]], "relaxed_in": "r²SCAN", "starting_structure": "a calculated one from the Alexandria database"}, "ground_state": {"method": "r²SCAN", "program": "our DFT code", "energy_above_hull_meV_per_atom": 34, "magnetic_order": "ferromagnetic"}, "notes_on_the_results": {"notes": ["By Löwdin's projections, Nb's d orbitals hold 4.36 electrons, and dxy + dx²−y² − (dxz + dyz)/2 − dz² is −0.01, with z along the axis of Vzz. These counts move charge from anions to cations, so they compare only between sites with like neighbours, and to about 0.03 electron. A positive imbalance makes Vzz more positive, but uneven p orbitals, which aren't counted, often outweigh it.", "At Fe and Ni, a coarser mesh of k-points may change the gradient by up to a quarter, or by 0.04 × 10²¹ V/m² where it is small."]}, "run_times": {"this_property": ["Our DFT code, r²SCAN single point with electric field gradients, 2 runs (12 atoms, spin-polarised): 36 s (448 k-points) and 53 s (1,008 k-points) on 16 vCPUs (AMD EPYC).", "Our DFT code, r²SCAN single point (12 atoms, 448 k-points, spin-polarised): 55 s on 16 vCPUs (Intel Xeon).", "Together these used 38 vCPU-minutes."]}}